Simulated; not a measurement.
{"formula": "NpOF4", "space_group": "I4/m", "property": "relaxed structure and formation energy", "method": {"name": "r²SCAN+rVV10", "program": "dft", "known_error": "On compounds of Pa to Cm in our tests, with or without rVV10, it missed over 50 measured formation enthalpies by 0.07 to 0.08 eV per atom and 147 volumes by 2.2% on average."}, "notes": ["A learned potential took the relaxation's first steps, and DFT finished it. No distortion of lower symmetry was looked for, except any that an order of spins or orbitals brings, so the crystal may be unstable against one.", "The values with spin–orbit coupling rest on a further run, with no atom moved and the spins started along c. All the others leave it out. With Pa to Cm we haven't tested the coupling's effect on the formation energy against measurement, and it can differ much between functionals and between programs.", "The hull is built from a list of measured and predicted phases of these elements, in the same method. Most of those were relaxed by a learned potential and then loosely by DFT, which in a few left the potential's cell as it was.", "In our tests the cohesive energies of Th to Cm missed by up to 1 eV per atom.", "The formation energy is relative to α-Np, O₂ molecules and F₂ molecules.", "Our list of phases has no other structure of this formula, so none was compared.", "A partly filled 5f shell has several states in r²SCAN, and a calculation can end in one that is up to 0.1 eV per atom above the lowest, with another gap and another ranking of the magnetic orders.", "The moments on neptunium are the spins alone, without the orbital moment, which opposes the spin and is usually as large or larger. The real moments on neptunium, and their order, may be quite different, or they may vanish.", "Neptunium has no stable isotope, so this crystal is radioactive.", "With spin–orbit coupling a gap in r²SCAN+rVV10 is usually too narrow, so it needn't be nearer the real one than the gap without.", "r²SCAN+rVV10 can choose the wrong magnetic order, or give one to a crystal that really has none."], "values": {"formation_energy_eV_per_atom": -3.23, "energy_above_hull_meV_per_atom": 107, "cohesive_energy_eV_per_atom": 5.12, "band_gap_eV": 2.02, "gap_is_direct": true, "least_direct_gap_eV": 2.02, "density_g_per_cm3": 6.33, "volume_Å3_per_atom": 14.39, "magnetic_order": "antiferromagnetic", "kind_of_order_is_decided_in_this_method": true, "net_moment_μB_per_formula_unit": 0.0, "formation_energy_with_spin_orbit_eV_per_atom": -3.282, "band_gap_with_spin_orbit_eV": 1.66, "dimensions_of_bonding": 1, "is_polar": false, "nearest_neighbours_Å": {"Np–F": 2.0, "Np–O": 2.03}, "neighbours": {"Np": "4 F at 2.00 Å and 2 O at 2.03 Å [NpF₄O₂ octahedron]", "O": "2 Np at 2.03 Å (180° apart)", "F": "1 Np at 2.00 Å"}, "lowest_mixture_of_other_formulas": [{"formula": "NpF4", "space_group": "C2/c", "share_of_atoms": 0.833, "formation_energy_eV_per_atom": -3.992, "structure_is_from": "the Materials Project"}, {"formula": "O2", "space_group": "C2/m", "share_of_atoms": 0.167, "formation_energy_eV_per_atom": -0.068, "structure_is_from": "the Materials Project"}], "energy_above_that_mixture_meV_per_atom": 107}, "structure": {"cell": {"a": 6.513, "c": 4.07}, "sites": [["Np", "2a", 0, 0, 0], ["O", "2b", 0, 0, 0.5], ["F", "8h", 0.0984, 0.2907, 0]], "relaxed_in": "r²SCAN+rVV10", "before_relaxation": {"source": "a calculated one from the Alexandria database", "space_group": "I4/m", "cell": {"a": 7.217, "c": 4.112}, "sites": [["Np", "2a", 0, 0, 0], ["O", "2b", 0, 0, 0.5], ["F", "8h", 0.0875, 0.265, 0]]}}, "notes_on_the_results": {"notes": ["Through its 2 O and 4 F, Np shares corners with 2 Np (Np–O–Np 180°).", "The strongest bonds, judged by their lengths, form chains, and the shortest contact between those is F–F at 2.89 Å.", "Its gap is called direct or indirect in the zone of the magnetic cell, which is 4 times as large as the crystal's primitive cell and folds its bands. r²SCAN puts the filled 5f levels of neptunium too high and the empty ones too low, so the real gap may be much wider than r²SCAN's, as it was by 1.5 to 2 eV in our tests of three dioxides."]}, "run_times": {"relaxation_and_ground_state": ["The learned potential PET-OMat, first guess at the structure, which DFT may not use (6 atoms): 6 s on 4 vCPUs (AMD EPYC).", "r²SCAN+rVV10 single point, 14 runs: from 7 s (6 atoms, 81 k-points, light settings) to 31 s (6 atoms, 96 k-points, spin-polarised) on 4 vCPUs (Intel Xeon), summing to 4.4 min.", "r²SCAN+rVV10 single point, 14 runs (spin-polarised): from 7 s (6 atoms, 160 k-points, light settings) to 38 s (12 atoms, 96 k-points, light settings) on 16 vCPUs, summing to 3.8 min.", "r²SCAN+rVV10 relaxation, 2 runs (6 atoms, 96 k-points, spin-polarised): 61 s (2 steps) and 3.9 min (11 steps) on 4 vCPUs (Intel Xeon).", "r²SCAN+rVV10 relaxation, 4 runs (spin-polarised, 2 steps): from 25 s (6 atoms, 500 k-points) to 2.6 min (12 atoms, 360 k-points) on 16 vCPUs (Intel Xeon), summing to 4.8 min.", "r²SCAN+rVV10 single point with band energies, 3 runs (24 atoms, spin-polarised): from 37 s (3×3×3 k-mesh, bands at 9 k-points) to 90 s (180 k-points, bands at 43 k-points) on 16 vCPUs (Intel Xeon), summing to 2.9 min.", "r²SCAN+rVV10+SOC single point with band energies, 2 runs (24 atoms, 3×3×3 k-mesh): 1.9 min (bands at 9 k-points) and 8.4 min (with a search for the band edges over many further k-points) on 16 vCPUs (Intel Xeon).", "Together these used 6.4 vCPU-hours."]}}